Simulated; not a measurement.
{"formula": "Ir2MoAl", "space_group": "P4/mmm", "property": "electric field gradients and quadrupole couplings", "method": {"name": "r²SCAN", "program": "dft", "known_error": "These runs use's own PAW data, which differ from the ground state's."}, "notes": ["The gradients are for atoms at rest. Vzz is the tensor's principal value of largest size. A coupling is the size of eQVzz/h, for the isotope's tabulated quadrupole moment Q (Stone, IAEA, INDC(NDS)-0833, 2021).", "Spin–orbit coupling is left out, which can move the gradients at and beside Ir. In our tests it moved some heavy elements' by next to nothing, and Bi's in Bi₂Se₃ by over half."], "caution": "Some of these results are doubtful; see the notes after them.", "structure": {"cell": {"a": 2.837, "c": 7.002}, "sites": [["Ir", "2g", 0, 0, 0.268], ["Mo", "1c", 0.5, 0.5, 0], ["Al", "1d", 0.5, 0.5, 0.5]], "relaxed_in": "r²SCAN", "starting_structure": "a calculated one from the Alexandria database"}, "values": {"sites": {"Ir": {"Vzz_1e21_V_per_m2": 11.8, "asymmetry": 0.0, "Vzz_axis": "along c", "isotope": "191Ir", "quadrupole_coupling_size_MHz": 232, "highest_NQR_line_MHz": 116}, "Mo": {"Vzz_1e21_V_per_m2": 2.19, "asymmetry": 0.0, "isotope": "95Mo", "quadrupole_coupling_size_MHz": 1.17, "highest_NQR_line_MHz": 0.35}, "Al": {"Vzz_1e21_V_per_m2": -0.34, "asymmetry": 0.0, "isotope": "27Al", "quadrupole_coupling_size_MHz": 1.22, "highest_NQR_line_MHz": 0.365}}}, "ground_state": {"method": "r²SCAN", "program": "dft", "energy_above_hull_meV_per_atom": 11, "magnetic_order": "none"}, "notes_on_the_results": {"notes": ["By Löwdin's projections in the DFT code, Ir's d orbitals hold 8.02 electrons, and dxy + dx²−y² − (dxz + dyz)/2 − dz² is −0.02, with z along the axis of Vzz. These counts move charge from anions to cations, so they compare only between sites with like neighbours, and to about 0.03 electron. A positive imbalance makes Vzz more positive, but uneven p orbitals, which aren't counted, often outweigh it.", "The gradient at Ir is less sure than the known error says.", "At Mo and Al, a coarser mesh of k-points may change the gradient by up to a quarter, or by 0.04 × 10²¹ V/m² where it is small."]}, "run_times": {"this_property": ["r²SCAN single point with electric field gradients (4 atoms, 17,248 k-points): 92 s on 4 vCPUs (Intel Xeon).", "r²SCAN single point with electric field gradients on a coarser k-mesh as a check (4 atoms, 7,056 k-points): 46 s on 4 vCPUs (Intel Xeon).", "r²SCAN single point (4 atoms, 3,888 k-points): 16 s on 4 vCPUs (AMD EPYC).", "Together these used 10 vCPU-minutes."]}}